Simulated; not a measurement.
{"formula": "Li3CrF6", "space_group": "C2/c", "property": "electric field gradients and quadrupole couplings", "method": {"name": "r²SCAN+U (U = 1 eV on Cr)", "program": "dft", "known_error": "In our tests on 74 crystals, none a known magnet or with a U, 83 quadrupole couplings lay typically 10% from the measured ones, but small ones can be far off, and in four salts with nearly degenerate d orbitals Fe's Mössbauer splittings were mostly 1.6 to 3 times too large."}, "notes": ["The gradients are for atoms at rest. Vzz is the tensor's principal value of largest size. A coupling is the size of eQVzz/h, for the isotope's tabulated quadrupole moment Q (Stone, IAEA, INDC(NDS)-0833, 2021). A site's number counts its element's sites in the structure's order.", "The gradients are those of the magnetic state, whose order, uneven filling of the orbitals or slight distortion can give a site a gradient or an asymmetry that the structure's symmetry forbids. Where it makes a site's atoms differ, the largest is given. An NQR line leaves out the hyperfine field of that order, which would split it.", "The remaining notes are on the crystal's structure and ground state.", "In our tests on five chlorides and bromides, the gap in r²SCAN with a U was up to 1.5 eV too narrow. We have tested no fluoride, whose gap may be several eV too narrow.", "r²SCAN+U can choose the wrong magnetic order, or give one to a crystal that really has none."], "caution": "The crystal's structure or ground state is in some doubt; see the notes after the results.", "structure": {"cell": {"a": 14.241, "b": 8.577, "c": 9.935, "beta": 95.62}, "sites": [["Li", "4e", 0, 0.1858, 0.25], ["Li", "8f", 0.0203, 0.3482, 0.5318], ["Li", "8f", 0.1417, 0.1505, 0.7705], ["Li", "8f", 0.1682, 0.2967, 0.0495], ["Li", "8f", 0.2023, 0.1427, 0.4322], ["Cr", "4a", 0, 0, 0], ["Cr", "8f", 0.1622, 0.4975, 0.2926], ["F", "8f", 0.0731, 0.166, 0.4336], ["F", "8f", 0.0738, 0.0055, 0.1696], ["F", "8f", 0.0776, 0.163, 0.9379], ["F", "8f", 0.0804, 0.4905, 0.9345], ["F", "8f", 0.091, 0.3387, 0.193], ["F", "8f", 0.0971, 0.3408, 0.6918], ["F", "8f", 0.232, 0.3376, 0.8858], ["F", "8f", 0.24, 0.3432, 0.3903], ["F", "8f", 0.2497, 0.4785, 0.1566]], "relaxed_in": "r²SCAN+U (U = 1 eV on Cr)", "starting_structure": "a calculated one from the Materials Project"}, "values": {"sites": {"Li1": {"Vzz_1e21_V_per_m2": 0.08, "asymmetry": 0.08, "Vzz_axis": "at 78° to its shortest bond (to F)", "isotope": "7Li", "quadrupole_coupling_size_MHz": 0.077, "highest_NQR_line_MHz": 0.039}, "Li2": {"Vzz_1e21_V_per_m2": 0.045, "asymmetry": 0.74, "Vzz_axis": "at 68° to its shortest bond (to F)", "isotope": "7Li", "quadrupole_coupling_size_MHz": 0.044, "highest_NQR_line_MHz": 0.024}, "Li3": {"Vzz_1e21_V_per_m2": 0.079, "asymmetry": 0.53, "Vzz_axis": "at 80° to its shortest bond (to F)", "isotope": "7Li", "quadrupole_coupling_size_MHz": 0.077, "highest_NQR_line_MHz": 0.04}, "Li4": {"Vzz_1e21_V_per_m2": -0.07, "asymmetry": 0.25, "Vzz_axis": "towards a neighbouring F", "isotope": "7Li", "quadrupole_coupling_size_MHz": 0.068, "highest_NQR_line_MHz": 0.034}, "Li5": {"Vzz_1e21_V_per_m2": -0.084, "asymmetry": 0.32, "Vzz_axis": "at 19° to its shortest bond (to F)", "isotope": "7Li", "quadrupole_coupling_size_MHz": 0.081, "highest_NQR_line_MHz": 0.041}, "Cr1": {"Vzz_1e21_V_per_m2": -2.34, "asymmetry": 0.57, "isotope": "53Cr", "quadrupole_coupling_size_MHz": 8.47, "highest_NQR_line_MHz": 4.45}, "Cr2": {"Vzz_1e21_V_per_m2": 0.97, "asymmetry": 0.4, "isotope": "53Cr", "quadrupole_coupling_size_MHz": 3.54, "highest_NQR_line_MHz": 1.81}, "F1": {"Vzz_1e21_V_per_m2": 6.09, "asymmetry": 0.25}, "F2": {"Vzz_1e21_V_per_m2": 8.19, "asymmetry": 0.45}, "F3": {"Vzz_1e21_V_per_m2": 7.06, "asymmetry": 0.37}, "F4": {"Vzz_1e21_V_per_m2": 8.06, "asymmetry": 0.23}, "F5": {"Vzz_1e21_V_per_m2": 8.06, "asymmetry": 0.33}, "F6": {"Vzz_1e21_V_per_m2": 8.21, "asymmetry": 0.34}, "F7": {"Vzz_1e21_V_per_m2": 8.0, "asymmetry": 0.12}, "F8": {"Vzz_1e21_V_per_m2": 7.19, "asymmetry": 0.09}, "F9": {"Vzz_1e21_V_per_m2": 6.92, "asymmetry": 0.12}}}, "ground_state": {"method": "r²SCAN+U", "program": "dft", "energy_above_hull_meV_per_atom": 0, "magnetic_order": "ferromagnetic", "kind_of_order_is_decided_in_this_method": false}, "notes_on_the_results": {"notes": ["The remaining notes are on the crystal's structure and ground state.", "The magnetic order is undecided, since the lowest states are too close to rank with confidence."]}, "run_times": {"this_property": ["r²SCAN+U single point with electric field gradients (60 atoms, 72 k-points, spin-polarised): 92 s on 16 vCPUs (AMD EPYC)."]}}